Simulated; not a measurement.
{"formula": "La8P3OS4", "space_group": "R-3m", "property": "optical response and colour of a metal", "method": {"name": "r²SCAN+rVV10", "program": "dft", "known_error": "In our tests on 21 metals, its reflectance near 633 nm missed the measured one by 4 percentage points in the median, but by 19 to 28 in copper, TiN and AuAl₂, and in an earlier test by 38 in VN."}, "notes": ["The spectrum is that of independent particles, without local fields or spin–orbit coupling. The free electrons' damping isn't calculated, but taken as 0.1 eV. The transitions between bands are smeared by 0.1 eV, and their lifetimes, which would smooth peaks and dips, are left out.", "A reflectance is a flat surface's at normal incidence, and the colour is that of its mirror reflection in daylight. They and ε are means over polarisations. The film is free-standing and has that mean ε, and the sunlight is AM1.5G. The sphere is far smaller than the wavelength, and a value for a range is a mean over photon energy. The dip is the lowest clear local minimum from 390 to 750 nm, and its place is only rough.", "r²SCAN+rVV10 misplaces the f levels of La, so the transitions from or to them are unreliable.", "The lowest plasmon is taken as the first energy at which ε₁ rises through zero with an ε₂ under 2, or under 5 if that zero is sharp. The strongest peak of energy loss can lie far higher."], "values": {"unscreened_plasma_energy_of_free_electrons_eV": 3.56, "least_unscreened_plasma_energy_over_polarisations_eV": 3.35, "polarisation_of_plasmon_and_onset": "none, as they are those of the mean ε", "lowest_plasmon_eV": 1.77, "interband_onset_eV": null, "width_of_clear_window_above_plasmon_eV": 0.13, "reflectance_percent": {"450 nm": 24, "550 nm": 14, "633 nm": 6, "650 nm": 5}, "permittivity_at_633_nm": {"ε1": 1.8, "ε2": 1.2}, "dip_in_reflectance": {"wavelength_nm": 650, "reflectance_percent": 5}, "interband_ε2": {"0.5 eV": 24, "0.75 eV": 8.0, "1 eV": 3.1, "1.25 eV": 1.6, "1.5 eV": 1.2, "2 eV": 1.0, "3 eV": 4.9, "5 eV": 6.3}, "colour_CIELAB": {"L*": 44, "a*": -10, "b*": -20, "C*": 22}, "sunlight_absorbed_by_an_opaque_piece_percent": 52, "daylight_through_a_10_nm_film_percent": 80, "width_of_hyperbolic_range_eV": 0.0, "absorption_of_a_small_sphere_in_water_um2_per_um3": {"400 to 700 nm": 11, "700 to 1350 nm": 30}, "mean_interband_ε2_from_800_to_2500_nm": 5.7}, "structure": {"cell": {"a": 8.263, "c": 20.391}, "sites": [["La", "6c", 0, 0, 0.249], ["La", "18h", 0.1602, 0.8398, 0.5786], ["P", "9d", 0.5, 0, 0.5], ["O", "3b", 0, 0, 0.5], ["S", "3a", 0, 0, 0], ["S", "9e", 0.5, 0, 0]], "relaxed_in": "r²SCAN+rVV10", "starting_structure": "a calculated one from the Alexandria database"}, "ground_state": {"method": "r²SCAN+rVV10", "program": "dft", "energy_above_hull_meV_per_atom": 65, "magnetic_order": "none"}, "notes_on_the_results": {"notes": ["The free electrons' plasma energy is 3.56 eV (3.7 across c and 3.3 along c). With the transitions between bands, the lowest plasmon lies at 1.77 eV, where the mean ε₁ rises through zero and ε₂, with the free electrons' part, is 1.1. By axis, the lowest plasmons are: 1.77 eV across c and 1.78 eV along c.", "Up to 8 eV, the mean ε₂ of the transitions between bands has local peaks of 4.9 at 3.0 eV, 7.4 at 4.7 eV and 7.9 at 5.8 eV. It is already over 1 at 0.3 eV, the lowest energy that is looked at, so no onset is given. But it falls under 1 higher up. Counting only energies below 5 eV, it stays there longest from 1.64 eV, and that stretch ends at 1.90 eV. It stays under 1 from the plasmon up to 1.90 eV, which is a clear window of 0.13 eV.", "Between 0.5 and 5 eV, a small sphere of it in water absorbs with its most prominent peak at 1.52 eV, where its cross-section for each volume is 106 μm² per μm³ and ε is −3.3 + 1.4i. The sphere's plasmon needs ε₁ near −3.5 and a small ε₂.", "From 6.91 eV to 7.03 eV, ε₁ is negative for one polarisation and positive for another. But to count as hyperbolic it has to be larger in size than ε₂ in both, and no such range is 0.05 eV wide. Within that stretch it comes nearest at 6.96 eV, where ε is 0.35 + 6.6i across c and −0.12 + 6.8i along c."]}, "run_times": {"this_property": ["r²SCAN+rVV10 single point with independent-particle optics (16 atoms, 196 k-points, 275 bands, k·p interpolation between the k-points): 67 s on 16 vCPUs (AMD EPYC)."]}}